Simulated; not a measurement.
{"formula": "CsTaI6", "space_group": "C2/c", "property": "relaxed structure and formation energy", "method": {"name": "r²SCAN+rVV10", "program": "dft", "known_error": "On compounds with a large volume per atom in our tests, it missed measured formation enthalpies by 0.06 eV per atom and volumes by 1.7% on average. Its competing phases and elements may have used one too. Put on one zero, their energies agreed within 0.13 meV per atom in nine of ten, but about one magnetic run in fifty ended in another state."}, "notes": ["A learned potential took the relaxation's first steps, and DFT finished it. No distortion of lower symmetry was looked for, except any that an order of spins or orbitals brings, so the crystal may be unstable against one.", "The values with spin–orbit coupling rest on a further run, with no atom moved. All the others leave it out.", "The hull is built from a list of measured and predicted phases of these elements, in the same method. Most of those were relaxed by a learned potential and then loosely by DFT, which in a few left the potential's cell as it was.", "In our tests the cohesive energies of 22 transition metals missed by 0.4 eV per atom on average, and a compound carries its elements' errors in proportion.", "A label such as I1 counts that element's sites, in the structure's order.", "The formation energy is relative to bcc Cs, bcc Ta and solid I₂.", "Our list of phases has no other structure of this formula, so none was compared.", "The gap of a halide in r²SCAN+rVV10 is typically 25 to 35% too narrow, by our tests.", "With spin–orbit coupling a gap in r²SCAN+rVV10 is usually too narrow, so it needn't be nearer the real one than the gap without."], "structure": {"cell": {"a": 13.571, "b": 7.075, "c": 13.753, "beta": 101.44}, "sites": [["Cs", "4e", 0, 0.0854, 0.25], ["Ta", "4c", 0.25, 0.25, 0], ["I", "8f", 0.0739, 0.4038, 0.8946], ["I", "8f", 0.147, 0.0693, 0.5346], ["I", "8f", 0.2124, 0.4121, 0.1712]], "relaxed_in": "r²SCAN+rVV10", "before_relaxation": {"source": "a calculated one from the Materials Project", "space_group": "C2/c", "cell": {"a": 13.841, "b": 7.27, "c": 14.067, "beta": 101.67}, "sites": [["Cs", "4e", 0, 0.0868, 0.25], ["Ta", "4c", 0.25, 0.25, 0], ["I", "8f", 0.0762, 0.3982, 0.8963], ["I", "8f", 0.15, 0.0619, 0.5348], ["I", "8f", 0.2132, 0.4089, 0.1678]]}}, "values": {"formation_energy_eV_per_atom": -0.877, "energy_above_hull_meV_per_atom": 0, "cohesive_energy_eV_per_atom": 3.11, "band_gap_eV": 1.17, "gap_is_direct": true, "least_direct_gap_eV": 1.17, "density_g_per_cm3": 5.52, "volume_Å3_per_atom": 40.45, "magnetic_order": "none", "formation_energy_with_spin_orbit_eV_per_atom": -0.867, "band_gap_with_spin_orbit_eV": 0.83, "least_direct_gap_with_spin_orbit_eV": 0.83, "dimensions_of_bonding": 3, "is_polar": false, "nearest_neighbours_Å": {"Ta–I": 2.75, "Cs–I": 4.01}, "neighbours": {"Cs": "12 I at 4.01 to 4.15 Å [CsI₁₂ anticuboctahedron]", "Ta": "6 I (2 at 2.75 and 4 at 2.76 Å) [TaI₆ octahedron]", "I1": "1 Ta at 2.76 Å and 2 Cs at 4.02 and 4.15 Å", "I2": "1 Ta at 2.75 Å and 2 Cs at 4.03 and 4.04 Å", "I3": "1 Ta at 2.76 Å and 2 Cs at 4.01 and 4.03 Å"}, "lowest_mixture_of_other_formulas": [{"formula": "TaI5", "space_group": "Pnma", "share_of_atoms": 0.75, "formation_energy_eV_per_atom": -0.528, "structure_is_from": "the Materials Project"}, {"formula": "CsI", "space_group": "Pm-3m", "share_of_atoms": 0.25, "formation_energy_eV_per_atom": -1.802, "structure_is_from": "the Materials Project"}], "energy_above_that_mixture_meV_per_atom": -30}, "notes_on_the_results": {"notes": ["The relaxed crystal is itself among the listed phases, one from the Materials Project, and the Materials Project or the COD lists a sample in its space group.", "No moments survive from a start with parallel spins.", "The band gap is direct, at Γ. The conduction bands are as low at the zone-boundary point k = (0.5, 0.5, −0.5), to within 0.01 eV. Here k is in the reciprocal axes of the conventional cell."]}, "run_times": {"relaxation_and_ground_state": ["r²SCAN+rVV10 single point (16 atoms, 16 k-points, spin-polarised): 10 s on 16 vCPUs (AMD EPYC).", "r²SCAN+rVV10 single point (16 atoms, 15 k-points): 20 s on 4 vCPUs (AMD EPYC).", "r²SCAN+rVV10 relaxation, 2 runs (16 atoms): 14 s (72 k-points, 2 steps) and 28 s (16 k-points, 6 steps) on 16 vCPUs (AMD EPYC).", "r²SCAN+rVV10 single point with band energies, 3 runs (16 atoms, 16 k-points): from 11 s (bands at 10 k-points) to 18 s (bands at 35 k-points) on 16 vCPUs (AMD EPYC), summing to 46 s.", "r²SCAN+rVV10+SOC single point with band energies, 2 runs (16 atoms, 15 k-points): 23 s (bands at 9 k-points) and 31 s (with a search for the band edges over many further k-points) on 16 vCPUs (AMD EPYC).", "Together these used 42 vCPU-minutes."]}}